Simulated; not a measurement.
{"formula": "TaMo2Te4Se2", "space_group": "R3m", "property": "magnetic ground state among collinear orders", "method": {"name": "r²SCAN+rVV10", "program": "dft", "known_error": "On metals with no moment on V to Ni or in an f shell in our tests, it told rightly whether a magnet has a net moment or is an antiferromagnet in 4 of 7, gave moments to 7 of 18 that have no magnetic order, and made weak magnets' moments several times too large. Its competing phases and elements may have used any of our builds. Put on one zero, their energies agreed within 0.13 meV per atom in nine of ten, but about one magnetic run in fifty ended in another state."}, "notes": ["The moments are spins alone, and a site's is that within a sphere whose radius is about 0.4 of its atom's shortest bond.", "The values with spin–orbit coupling rest on a further run, with no atom moved and the spins started along c. All the others leave it out.", "The magnetic orders were compared without spin–orbit coupling, which is strong on Ta, and can change which is lowest."], "caution": "Some of these results are doubtful; see the notes after them.", "values": {"magnetic_order": "antiferromagnetic", "kind_of_order_is_decided_in_this_method": true, "net_moment_μB_per_formula_unit": 0.0, "site_moments_μB": {"Ta": [0.38, -0.38, 0.12, -0.12]}, "with_spin_orbit": {"sizes_of_spin_moments_μB": {"Ta": {"from": 0.12, "to": 0.35}}}, "without_it_on_the_same_k_points": {"sizes_of_spin_moments_μB": {"Ta": {"from": 0.12, "to": 0.37}}}, "list_of_orders_from_another_structure_or_filling": [{"order": "parallel spins (0.4 μB on Ta)", "energy_meV_per_magnetic_atom": 0}, {"order": "spins opposed in none of the Ta–Ta pairs at 3.51 Å, none at 6.08 Å and all at 20.76 Å (0.4 μB on Ta)", "energy_meV_per_magnetic_atom": 0.2}, {"order": "parallel spins", "energy_meV_per_magnetic_atom": 0.3}]}, "structure": {"cell": {"a": 3.508, "c": 61.976}, "sites": [["Ta", "3a", 0, 0, 0], ["Mo", "3a", 0, 0, 0.2244], ["Mo", "3a", 0, 0, 0.4431], ["Te", "3a", 0, 0, 0.0806], ["Te", "3a", 0, 0, 0.1389], ["Te", "3a", 0, 0, 0.5286], ["Te", "3a", 0, 0, 0.5869], ["Se", "3a", 0, 0, 0.3068], ["Se", "3a", 0, 0, 0.36]], "relaxed_in": "r²SCAN+rVV10", "starting_structure": "a calculated one from the Alexandria database"}, "ground_state": {"method": "r²SCAN+rVV10", "program": "dft", "energy_above_hull_meV_per_atom": 1}, "notes_on_the_results": {"notes": ["By their coarse meshes of k-points, the list's energies can be several meV off.", "The runs in the list of orders had another structure, spin state or filling of the orbitals than the ground state, so their energies don't measure the coupling of its spins.", "The crystal's relaxation began in space group P3m1 with 9 atoms in the primitive cell, and didn't keep that symmetry.", "Spins are parallel out to 3.51 Å, and opposed in all of the Ta–Ta pairs at 6.07 Å and in 2/3 at 7.02 Å. The spins form alternating (1 0 −2) layers, 6.0 Å apart. DFT often gives a metal weak moments that the real one lacks, so this one's may not be real.", "This is the lowest state found from 18 collinear starts. The list's distances and energies, per magnetic atom, are from rougher runs with fewer k-points, on one structure from earlier in the search, far from the final one. The order that ends lowest has none at 3.51 Å, all at 6.08 Å and none at 20.76 Å opposed. With the two compared states relaxed and with the full k-points, this state lies 18.3 meV per magnetic atom below parallel spins. The atoms that count as magnetic here are half of the Ta.", "This order ends lower than any in the list, after a relaxation that strains the crystal by up to 5.2% and shifts atoms by up to 0.86 Å.", "Parallel spins gain 193 meV per magnetic atom on leaving the crystal's symmetry, under which the electrons share a degenerate level's orbitals equally. That comes from filling some of those orbitals rather than others, together with the distortion, and mostly from the filling if the atoms hardly move. The comparison of the orders allows for it."]}}